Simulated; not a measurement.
{"formula": "BiPd2Se3", "space_group": "P-3m1", "property": "relaxed structure and formation energy", "method": {"name": "r²SCAN", "program": "dft", "known_error": "On compounds other than oxides and halides in our tests, it missed measured formation enthalpies by 0.06 eV per atom and volumes by 1.6% on average. Its competing phases and elements may have used any of our builds. Put on one zero, their energies agreed within 0.13 meV per atom in nine of ten, but about one magnetic run in fifty ended in another state."}, "notes": ["The values with spin–orbit coupling rest on a further run, with no atom moved. All the others leave it out.", "The hull is built from a list of measured and predicted phases of these elements, in the same method. Most of those were relaxed by a learned potential and then loosely by DFT, which in a few left the potential's cell as it was.", "In our tests the cohesive energies of 22 transition metals missed by 0.4 eV per atom on average, and a compound carries its elements' errors in proportion.", "Without spin–orbit coupling, which lowers free atoms of Tl, Pb, Bi and Po, the cohesive energy is too high.", "The states at the Fermi level are averaged over about 0.1 eV.", "A label such as Pd1 counts that element's sites, in the structure's order.", "Our list of phases has no other structure of this formula, so none was compared."], "values": {"formation_energy_eV_per_atom": -0.345, "energy_above_hull_meV_per_atom": 59, "cohesive_energy_eV_per_atom": 3.36, "band_gap_eV": 0.0, "states_at_fermi_level_per_eV_per_atom": 0.46, "unenhanced_sommerfeld_coefficient_mJ_per_K2_per_mol_of_atoms": 1.07, "density_g_per_cm3": 8.16, "volume_Å3_per_atom": 22.33, "magnetic_order": "none", "formation_energy_with_spin_orbit_eV_per_atom": -0.335, "band_gap_with_spin_orbit_eV": 0.0, "states_at_fermi_level_with_spin_orbit_per_eV_per_atom": 0.46, "dimensions_of_bonding": 3, "is_polar": false, "nearest_neighbours_Å": {"Pd–Se": 2.5, "Bi–Pd": 2.93}, "neighbours": {"Bi": "3 Pd at 2.93 Å and 3 Se at 2.94 Å", "Pd1": "6 Se at 2.65 Å [PdSe₆ octahedron, angles 80 to 100°]", "Pd2": "4 Se at 2.50 Å and 2 Bi at 2.93 Å [PdSe₄ square, angles 86 to 94°]", "Se": "3 Pd (2 at 2.50 and 1 at 2.65 Å) and 1 Bi at 2.94 Å"}, "shortest_distances_of_other_pairs_Å": {"Pd–Pd": 3.86}, "lowest_mixture_of_other_formulas": [{"formula": "PdSe", "space_group": "P4_2/m", "share_of_atoms": 0.556, "formation_energy_eV_per_atom": -0.389, "structure_is_from": "the Materials Project"}, {"formula": "Bi2Se3", "space_group": "R-3m", "share_of_atoms": 0.278, "formation_energy_eV_per_atom": -0.431, "structure_is_from": "the Materials Project"}, {"formula": "BiPdSe", "space_group": "P2_13", "share_of_atoms": 0.167, "formation_energy_eV_per_atom": -0.405, "structure_is_from": "the Materials Project"}], "energy_above_that_mixture_meV_per_atom": 59}, "structure": {"cell": {"a": 7.717, "c": 5.196}, "sites": [["Bi", "2d", "1/3", "2/3", 0.3674], ["Pd", "1a", 0, 0, 0], ["Pd", "3e", 0.5, 0, 0], ["Se", "6i", 0.1755, 0.8245, 0.7622]], "relaxed_in": "r²SCAN", "before_relaxation": {"source": "a guess, made by putting other elements into a known structure and scaling its cell", "space_group": "P-3m1", "cell": {"a": 7.82, "c": 5.038}, "sites": [["Bi", "2d", "1/3", "2/3", 0.3039], ["Pd", "1a", 0, 0, 0], ["Pd", "3e", 0.5, 0, 0], ["Se", "6i", 0.1722, 0.8278, 0.7487]]}}, "notes_on_the_results": {"notes": ["DFT reaches this structure both by itself and after a learned potential has taken the relaxation's first steps. No distortion of lower symmetry was looked for, except any that an order of spins or orbitals brings, so the crystal may be unstable against one.", "Through its 3 Se, Bi shares edges with 3 Pd, and corners with 3 Pd. Through its 6 Se, Pd1 shares edges with 6 Pd, and corners with 6 Bi. Through its 4 Se, Pd2 shares edges with 2 Bi and 2 Pd, and corners with 4 Pd (Pd–Se–Pd 101°).", "The formation energy is relative to rhombohedral Bi, fcc Pd (ferromagnetic in r²SCAN, unlike the real metal; the moments lower that metal by about 10 meV per Pd atom) and trigonal Se.", "No lower state came from starting with parallel or opposed spins."]}, "run_times": {"relaxation_and_ground_state": ["The learned potential PET-MAD, first guess at the structure, which DFT may not use (12 atoms): 14 s on 4 vCPUs (AMD EPYC).", "r²SCAN single point, 9 runs (12 atoms): from 17 s (36 k-points, spin-polarised) to 53 s (175 k-points, spin-polarised, light settings) on 4 vCPUs (Intel Xeon), summing to 4.4 min.", "r²SCAN single point, 4 runs: from 15 s (24 atoms, 100 k-points, spin-polarised, light settings) to 62 s (24 atoms, 144 k-points, spin-polarised, light settings) on 16 vCPUs, summing to 1.9 min.", "r²SCAN relaxation (12 atoms, 175 k-points, 5 steps): 11 s on 16 vCPUs (Intel Xeon).", "r²SCAN relaxation (12 atoms, 72 k-points, 5 steps): 22 s on 4 vCPUs (Intel Xeon).", "r²SCAN single point with band energies (12 atoms, 200 k-points, bands at 132 k-points): 28 s on 16 vCPUs (Intel Xeon).", "r²SCAN single point with density of states (12 atoms, 72 k-points, 576-point k-mesh for the density of states): 7 s on 16 vCPUs (AMD EPYC).", "r²SCAN+SOC single point with density of states (12 atoms, 72 k-points, 576-point k-mesh for the density of states): 20 s on 16 vCPUs (AMD EPYC).", "Together these used 68 vCPU-minutes."]}}